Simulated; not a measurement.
{"material": "amorphous SiO₂/largely crystalline HfO₂ with an oxide layer of 75% B and 25% In", "family": "dipole layers between amorphous silica and largely crystalline hafnia", "design": {"dopant": "B", "codopant": "In", "share": 25}, "added_cations_1e14_per_cm2": {"B": 5.44, "In": 1.81}, "method": "Learned potentials made this structure. NEP89 quenched the two films, and PET-MAD relaxed them, and then, with every mass set to 25 u, melted the middle of the stack at 5000 K, held it at 3200 K for 4.5 ps, cooled it to 1400 K in 9 ps and then to 100 K, and relaxed it. r²SCAN at 500 eV (PAW, Γ point, dipole correction) then relaxed it for up to 12 steps, towards 0.12 eV/Å. Atoms tagged 0 stayed where the potentials put them, and those tagged 2 moved as one body. The undoped stacks' and crystalline oxides' values were calculated beforehand in the DFT code, with the same PAW files. A threshold shift is the vacuum step of a blank, which is the same stack with a layer of HfO₂, less this stack's.", "check_against_measurements": "This method missed its check: for six elements, differences between mean shifts were 0.32 V off, where 0.25 was allowed and predicting no change gives 0.44. That supports a large change's direction, and not its size. The other quantities are unchecked. No measured shift was compared for B. No measured shift was compared for In.", "limits": "There is no silicon channel, gate metal or fixed charge, and the layer was put at the interface by hand. The potentials have no explicit long-range electrostatics. PET-MAD's energies favour large dipoles more than r²SCAN's do, so it probably exaggerates differences between layers. The slab's free faces can set its gap. The melt's height is fixed by an assumed volume for each oxide, which the added thickness mostly repeats.", "note": "This is one small glass. Its step scatters from glass to glass by 0.6 to 1.2 V, depending on the layer, so only the mean of many is a prediction. A state's shares are as the DFT code divides it among the atoms, and another division would give other shares.", "zero_of_the_shifts": "The blank only adds HfO₂ to HfO₂, which should shift nothing, yet its vacuum step lies 0.26 ± 0.05 V from that of the stack with no layer, for an unknown cause. So the zero of these shifts is unsure by about that much, and those from the blank were mostly more negative than the measured ones. This layer's mean shift is negative from the blank and positive from the stack with no layer, so the calculation doesn't show which way it moves a threshold.", "threshold_shift_of_all_cells_V": {"mean": -0.153, "standard_error": 0.076, "cells": 126, "mean_from_the_stack_with_no_layer": 0.111}, "r2SCAN": {"vacuum_step_hafnia_less_silica_eV": -0.618, "slab_gap_eV": 3.63, "highest_filled_state_shares": {"Si": 0.0, "O": 0.96, "Hf": 0.04, "B": 0.0, "In": 0.0}, "lowest_empty_state_shares": {"Si": 0.02, "O": 0.55, "Hf": 0.04, "B": 0.04, "In": 0.35}, "threshold_shift_V": -1.234, "largest_force_left_eV_per_angstrom": 0.041, "dopants": {"B": {"effective_coordination_number": 3.07, "oxygen_bond_angstrom": 1.392, "share_of_its_oxygens_on_Si": 0.33, "share_of_its_oxygens_on_Hf": 0.56}, "In": {"effective_coordination_number": 4.28, "oxygen_bond_angstrom": 2.099, "share_of_its_oxygens_on_Si": 0.12, "share_of_its_oxygens_on_Hf": 0.5}}, "Si_O_Si_bridges": 44, "oxygens_on_one_Si": 8, "O_O_bonds": 0}, "structure_from_the_learned_potentials": {"cell_angstrom": [10.5, 10.5, 29.0], "elements": "Si Si Si O O O O O Si O O O O O O O O O Si O Si O O O Si O O O O O Si O Si O O Si Si O Si Si Si O O O Si O O O Si O O Si O Si Si O O O O O O O O Si O O O Si Si O Si Si Hf O O Hf Hf O Hf O O O O O O Hf O Hf O Hf Hf O O Hf Hf O O O O Hf O O Hf O O O O Hf Hf Hf O Hf O O O O O Hf O O O O O Hf O Hf Hf O Hf O O O Hf O Hf O O O O O Hf O O O B O In O O O B O B B B O B O In O O O O O", "tags": "10100011001001011011010010101011010110001111011001101101000110010101100012212221222112122222121212221112112111221111212111212122111122222121112111111111111111111111", "positions_angstrom": [[4.693, 7.874, 11.459], [5.356, 6.507, 5.994], [5.517, 1.67, 9.289], [4.18, 5.397, 5.832], [1.628, 4.806, 5.761], [1.114, 8.47, 7.928], [4.661, 2.549, 10.368], [4.663, 3.886, 12.809], [8.049, 5.33, 6.205], [6.78, 2.412, 8.658], [8.614, 0.79, 12.831], [6.089, 2.103, 6.141], [2.906, 4.525, 8.057], [0.553, 1.481, 13.443], [0.042, 10.028, 6.129], [7.404, 3.032, 13.765], [4.831, 6.531, 12.359], [6.75, 5.894, 5.4], [2.926, 5.58, 9.273], [5.438, 9.143, 12.178], [1.043, 8.726, 6.335], [5.401, 7.869, 9.987], [2.514, 9.02, 5.776], [9.442, 9.755, 8.462], [0.705, 1.91, 9.544], [4.476, 9.098, 7.68], [3.103, 8.068, 11.203], [7.927, 3.803, 6.714], [1.734, 9.162, 13.124], [8.487, 1.21, 6.91], [9.347, 3.942, 10.684], [2.314, 1.979, 9.535], [0.017, 8.71, 9.085], [10.314, 4.587, 11.855], [3.513, 2.834, 6.12], [9.687, 0.865, 14.076], [7.651, 2.034, 12.51], [0.571, 7.324, 5.675], [4.574, 1.642, 6.493], [4.758, 7.742, 8.514], [3.245, 1.889, 10.848], [8.203, 2.938, 11.283], [6.047, 0.343, 10.091], [3.779, 0.441, 11.398], [0.358, 5.767, 6.114], [10.331, 3.248, 9.621], [0.81, 9.126, 10.454], [5.62, 6.753, 7.576], [9.351, 6.058, 8.64], [1.5, 5.621, 10.066], [8.701, 5.098, 9.78], [4.083, 9.208, 6.099], [3.996, 5.104, 10.405], [1.112, 5.558, 11.644], [9.804, 0.37, 7.333], [9.677, 7.399, 9.454], [4.896, 7.964, 5.374], [0.142, 5.61, 7.735], [4.504, 1.344, 8.098], [6.111, 1.303, 12.476], [2.439, 5.182, 12.487], [0.369, 1.413, 8.037], [4.37, 0.25, 5.675], [4.024, 5.128, 12.045], [9.456, 5.36, 5.379], [0.747, 7.068, 12.137], [3.315, 7.041, 8.68], [1.602, 8.44, 11.705], [5.367, 0.12, 11.55], [8.207, 6.273, 7.526], [3.06, 4.377, 6.433], [7.349, 2.369, 7.122], [5.07, 2.471, 14.18], [9.914, 5.276, 23.569], [6.417, 8.083, 23.625], [2.181, 7.966, 18.123], [1.168, 9.234, 23.194], [9.916, 0.026, 23.571], [8.165, 3.984, 23.198], [7.764, 3.702, 16.067], [1.166, 7.764, 21.803], [1.164, 5.24, 21.611], [2.915, 5.277, 23.565], [7.648, 1.578, 17.751], [3.382, 9.711, 18.373], [2.916, 1.401, 22.095], [5.825, 5.461, 17.303], [8.168, 9.233, 23.198], [6.413, 2.834, 23.626], [6.415, 1.397, 22.1], [1.165, 3.984, 23.193], [8.163, 2.513, 21.812], [2.049, 3.758, 16.36], [2.917, 6.65, 22.095], [8.16, 5.548, 19.446], [4.674, 10.49, 21.613], [8.195, 9.226, 16.098], [2.917, 8.087, 23.62], [4.671, 5.241, 21.613], [4.666, 3.984, 23.196], [1.392, 3.312, 18.623], [4.904, 1.35, 17.595], [3.503, 0.074, 16.379], [8.166, 7.763, 21.809], [9.983, 1.307, 19.908], [6.954, 3.867, 19.023], [8.165, 5.237, 21.615], [6.736, 10.361, 16.849], [1.265, 0.553, 19.308], [0.841, 5.088, 19.47], [4.668, 7.765, 21.807], [9.914, 1.398, 22.098], [3.903, 6.821, 17.746], [2.238, 8.821, 16.236], [1.175, 6.193, 17.873], [6.566, 1.724, 15.512], [8.165, 10.488, 21.616], [6.136, 3.111, 17.278], [6.415, 5.274, 23.572], [0.846, 9.21, 18.904], [0.086, 4.618, 15.21], [5.146, 9.705, 15.891], [1.164, 10.49, 21.611], [8.229, 2.26, 19.476], [9.919, 8.086, 23.621], [4.847, 0.27, 19.424], [4.669, 9.234, 23.196], [1.164, 2.513, 21.804], [3.761, 5.156, 16.605], [0.385, 1.258, 11.046], [6.416, 1.451, 20.058], [2.803, 6.426, 19.968], [6.417, 6.648, 22.099], [4.666, 2.515, 21.806], [9.915, 6.649, 22.097], [6.416, 0.024, 23.574], [2.917, 0.027, 23.564], [9.889, 6.456, 19.978], [2.914, 2.836, 23.619], [6.401, 6.482, 19.968], [4.638, 5.731, 19.381], [3.0, 1.209, 20.025], [9.916, 2.836, 23.623], [8.062, 6.196, 17.511], [1.05, 1.672, 12.197], [2.18, 5.847, 15.308], [8.923, 5.646, 15.558], [4.09, 4.127, 18.31], [6.204, 9.616, 18.565], [9.995, 9.881, 14.668], [1.332, 4.768, 15.614], [7.001, 6.357, 15.412], [9.274, 8.918, 15.383], [7.804, 2.58, 15.176], [1.739, 2.796, 17.44], [1.843, 1.431, 17.315], [6.89, 6.093, 16.723], [4.872, 3.769, 15.674], [1.336, 7.867, 14.649], [2.265, 2.344, 12.074], [9.493, 3.995, 19.366], [9.026, 1.828, 15.18], [3.677, 1.299, 14.775], [9.85, 7.636, 15.277]]}, "structure_after_r2SCAN": {"cell_angstrom": [10.5, 10.5, 29.0], "elements": "Si Si Si O O O O O Si O O O O O O O O O Si O Si O O O Si O O O O O Si O Si O O Si Si O Si Si Si O O O Si O O O Si O O Si O Si Si O O O O O O O O Si O O O Si Si O Si Si Hf O O Hf Hf O Hf O O O O O O Hf O Hf O Hf Hf O O Hf Hf O O O O Hf O O Hf O O O O Hf Hf Hf O Hf O O O O O Hf O O O O O Hf O Hf Hf O Hf O O O Hf O Hf O O O O O Hf O O O B O In O O O B O B B B O B O In O O O O O", "tags": "10100011001001011011010010101011010110001111011001101101000110010101100012212221222112122222121212221112112111221111212111212122111122222121112111111111111111111111", "positions_angstrom": [[4.687, 8.077, 11.465], [5.356, 6.507, 5.994], [5.498, 1.722, 9.295], [4.18, 5.397, 5.832], [1.628, 4.806, 5.761], [1.114, 8.47, 7.928], [4.653, 2.675, 10.306], [4.757, 4.116, 12.753], [8.049, 5.33, 6.205], [6.78, 2.412, 8.658], [8.687, 1.078, 13.146], [6.089, 2.103, 6.141], [2.906, 4.525, 8.057], [0.632, 1.955, 13.455], [0.042, 10.028, 6.129], [7.472, 3.415, 13.725], [4.835, 6.727, 12.343], [6.75, 5.894, 5.4], [2.924, 5.591, 9.27], [5.455, 9.311, 12.22], [1.043, 8.726, 6.335], [5.373, 7.977, 9.985], [2.514, 9.02, 5.776], [9.442, 9.755, 8.462], [0.741, 1.91, 9.551], [4.476, 9.098, 7.68], [3.095, 8.3, 11.255], [7.927, 3.803, 6.714], [1.575, 9.445, 13.055], [8.487, 1.21, 6.91], [9.438, 3.984, 10.692], [2.352, 1.864, 9.535], [0.017, 8.71, 9.085], [10.364, 4.683, 11.858], [3.513, 2.834, 6.12], [9.841, 1.414, 14.26], [7.715, 2.246, 12.617], [0.571, 7.324, 5.675], [4.574, 1.642, 6.493], [4.758, 7.742, 8.514], [3.268, 2.025, 10.863], [8.316, 2.97, 11.3], [5.998, 0.452, 10.182], [3.821, 0.693, 11.624], [0.358, 5.767, 6.114], [10.431, 3.294, 9.623], [0.787, 9.227, 10.414], [5.62, 6.753, 7.576], [9.351, 6.058, 8.64], [1.516, 5.652, 10.074], [8.728, 5.085, 9.768], [4.083, 9.208, 6.099], [4.019, 5.197, 10.398], [1.139, 5.692, 11.661], [9.804, 0.37, 7.333], [9.685, 7.397, 9.452], [4.896, 7.964, 5.374], [0.142, 5.61, 7.735], [4.504, 1.344, 8.098], [6.212, 1.497, 12.566], [2.481, 5.384, 12.514], [0.369, 1.413, 8.037], [4.37, 0.25, 5.675], [4.044, 5.328, 12.024], [9.456, 5.36, 5.379], [0.737, 7.204, 12.064], [3.315, 7.041, 8.68], [1.553, 8.59, 11.708], [5.404, 0.33, 11.69], [8.207, 6.273, 7.526], [3.06, 4.377, 6.433], [7.349, 2.369, 7.122], [5.223, 3.045, 14.339], [10.065, 6.328, 23.656], [6.569, 9.135, 23.711], [2.364, 8.838, 18.349], [1.319, 10.286, 23.28], [10.067, 1.078, 23.657], [8.316, 5.035, 23.285], [7.91, 4.444, 15.948], [1.317, 8.816, 21.89], [1.316, 6.292, 21.698], [3.066, 6.328, 23.651], [7.844, 2.49, 17.885], [3.618, 10.547, 18.577], [3.067, 2.452, 22.181], [6.002, 6.3, 17.207], [8.319, 10.285, 23.284], [6.564, 3.885, 23.712], [6.566, 2.449, 22.186], [1.317, 5.036, 23.279], [8.315, 3.564, 21.898], [2.253, 4.594, 16.467], [3.068, 7.702, 22.181], [8.312, 6.564, 19.492], [4.826, 11.541, 21.699], [8.39, 9.973, 16.375], [3.068, 9.138, 23.707], [4.822, 6.292, 21.7], [4.818, 5.036, 23.282], [1.549, 4.26, 18.719], [5.097, 2.22, 17.708], [3.696, 0.843, 16.584], [8.318, 8.815, 21.895], [10.137, 2.317, 20.004], [7.137, 4.843, 19.029], [8.316, 6.289, 21.701], [6.953, 11.175, 17.08], [1.401, 1.505, 19.46], [0.953, 6.024, 19.579], [4.82, 8.816, 21.893], [10.065, 2.45, 22.184], [4.069, 7.65, 17.788], [2.443, 9.644, 16.402], [1.315, 7.117, 17.995], [6.755, 2.414, 15.67], [8.316, 11.54, 21.702], [6.332, 3.952, 17.329], [6.566, 6.326, 23.658], [1.036, 10.162, 19.006], [0.31, 5.374, 15.248], [5.363, 10.482, 16.153], [1.316, 11.541, 21.697], [8.376, 3.253, 19.59], [10.07, 9.138, 23.707], [5.008, 1.239, 19.567], [4.821, 10.286, 23.282], [1.315, 3.565, 21.89], [3.983, 5.985, 16.643], [0.422, 1.372, 11.113], [6.537, 2.509, 20.152], [2.998, 7.479, 20.043], [6.568, 7.7, 22.185], [4.818, 3.566, 21.892], [10.066, 7.701, 22.183], [6.568, 1.076, 23.66], [3.068, 1.078, 23.65], [10.032, 7.457, 20.05], [3.065, 3.888, 23.705], [6.541, 7.453, 20.014], [4.799, 6.65, 19.447], [3.15, 2.198, 20.114], [10.068, 3.888, 23.709], [8.226, 7.007, 17.504], [1.083, 1.969, 12.182], [2.378, 6.648, 15.378], [9.098, 6.321, 15.577], [4.307, 5.02, 18.38], [6.426, 10.561, 18.835], [10.283, 10.565, 15.049], [1.542, 5.557, 15.68], [7.241, 7.17, 15.354], [9.473, 9.606, 15.697], [7.958, 3.221, 15.191], [1.928, 3.685, 17.57], [2.038, 2.319, 17.477], [7.08, 6.936, 16.666], [5.009, 4.478, 15.702], [1.478, 8.644, 14.899], [2.263, 2.677, 11.952], [9.643, 4.992, 19.477], [9.202, 2.519, 15.236], [3.787, 1.923, 14.894], [10.012, 8.328, 15.539]]}, "run_times": ["melt and quench of 2 cells with the learned potential PET-MAD, 64 runs (164 atoms): 2,029 to 5,369 s each on 4 vCPUs (AMD EPYC, Intel Xeon).", "r²SCAN relaxation, 127 runs (164 atoms): 110 to 740 s each on 16 vCPUs (AMD EPYC, Intel Xeon).", "HSE06 single point, 4 runs (164 atoms): 589 to 679 s each on 16 vCPUs (AMD EPYC)."]}